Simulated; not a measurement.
{"formula": "CuZn2MnS4", "space_group": "I-42m", "property": "phonon spectrum", "method": {"name": "harmonic phonons by finite displacements in r²SCAN", "program": "The DFT code for the forces and phonopy 4.13 for the dynamical matrices, with our own scripts for the force constants, their interpolation and the sums", "known_error": "In our tests on crystals that r²SCAN makes magnetic metals, the highest optical frequency at Γ, without any longitudinal shift, was typically 4% from the measured one and at worst 19% (12 crystals), but it gave a stable ferromagnet (hcp Co) a large imaginary mode in two programs. Those tests had phonopy's usual interpolation, and not this one, which hasn't been tested against measurement. It's least sure for the softest sound waves, which it can make too stiff or too soft, and so for the displacements, above all in layers, chains or molecules."}, "notes": ["The force constants are from frozen waves at 4 distinct wavevectors, on a superlattice that is at least 10 Å across.", "The electrons are smeared by 0.15 eV, which weakens any anomaly that comes from the Fermi surface.", "The sums over the modes are given whether or not the crystal survives to each temperature, and leave out anharmonicity, thermal expansion, the electrons' part and the spins' part.", "The k-points can move a metal's low modes far: in our tests a denser mesh raised one by half in one metal, and made a large imaginary one real in another.", "An instability that the Fermi surface causes between the calculated wavevectors could be missed, as could a weak one to a uniform strain.", "The Debye temperature is that of a Debye spectrum with the same mean frequency, and can lie far from the usual one, which rests on the sound waves.", "Wavevectors q are in the reciprocal axes of the conventional cell.", "The remaining notes are on the crystal's structure and ground state.", "Without a U, r²SCAN can turn an insulating sulfide or selenide with moments into a metal, as r²SCAN did GaV₄S₈ in our tests, though most such metals had no gap in HSE06 either.", "r²SCAN can give a metal moments that are too large, or that the real one lacks, and can choose the wrong order."], "caution": "The crystal's structure or ground state is in some doubt; see the notes after the results.", "values": {"has_imaginary_modes": false, "highest_frequency_cm-1": 340, "optical_frequencies_at_gamma_cm-1": [92, 92, 94, 106, 106, 119, 183, 183, 206, 272, 274, 274, 279, 299, 299, 301, 314, 314, 320, 320, 332], "frequencies_at_zone_boundary_cm-1": {"q = (1/2, 1/2, 0)": [62, 63, 66, 73, 75, 78, 96, 116, 164, 165, 178, 183, 277, 277, 279, 280, 280, 283, 309, 315, 315, 323, 328, 334], "q = (1/2, 0, 1/2)": [64, 68, 81, 85, 92, 96, 112, 113, 142, 153, 180, 184, 251, 272, 284, 286, 291, 297, 299, 302, 308, 314, 333, 334], "q = (0, 0, 1)": [68, 68, 78, 78, 89, 89, 91, 104, 135, 148, 192, 192, 277, 280, 280, 286, 286, 289, 299, 309, 314, 317, 317, 340]}, "dispersion_cm-1": {"(ζ, 0, 0)": {"ζ = 0": [0, 0, 0, 92, 92, 94, 106, 106, 119, 183, 183, 206, 272, 274, 274, 279, 299, 299, 301, 314, 314, 320, 320, 332], "ζ = 1/4*": [38, 44, 71, 81, 94, 98, 102, 110, 117, 178, 180, 199, 261, 272, 278, 288, 298, 298, 300, 302, 314, 315, 328, 333], "ζ = 1/2*": [65, 65, 78, 81, 101, 104, 104, 113, 134, 165, 169, 189, 252, 273, 285, 285, 291, 293, 302, 305, 310, 311, 333, 334], "ζ = 3/4*": [68, 72, 77, 81, 90, 94, 95, 109, 147, 152, 179, 189, 266, 279, 284, 286, 287, 289, 299, 305, 310, 314, 328, 336], "ζ = 1": [68, 68, 78, 78, 89, 89, 91, 104, 135, 148, 192, 192, 277, 280, 280, 286, 286, 289, 299, 309, 314, 317, 317, 340]}, "(ζ, ζ, 0)": {"ζ = 0": [0, 0, 0, 92, 92, 94, 106, 106, 119, 183, 183, 206, 272, 274, 274, 279, 299, 299, 301, 314, 314, 320, 320, 332], "ζ = 1/8*": [16, 32, 55, 86, 92, 96, 105, 109, 118, 179, 183, 202, 266, 273, 274, 287, 297, 300, 300, 306, 313, 321, 323, 333], "ζ = 1/4*": [35, 62, 75, 87, 88, 100, 104, 110, 117, 175, 182, 194, 261, 274, 276, 291, 294, 296, 297, 305, 311, 323, 324, 335], "ζ = 3/8*": [54, 66, 76, 81, 82, 83, 89, 118, 141, 176, 179, 184, 268, 276, 280, 282, 286, 287, 304, 309, 315, 324, 327, 334], "ζ = 1/2": [62, 63, 66, 73, 75, 78, 96, 116, 164, 165, 178, 183, 277, 277, 279, 280, 280, 283, 309, 315, 315, 323, 328, 334]}, "(0, 0, ζ)": {"ζ = 0": [0, 0, 0, 92, 92, 94, 106, 106, 119, 183, 183, 206, 272, 274, 274, 279, 299, 299, 301, 314, 314, 320, 320, 332], "ζ = 1/4*": [22, 22, 38, 91, 91, 94, 103, 103, 117, 184, 184, 201, 270, 274, 274, 286, 298, 298, 301, 310, 314, 319, 319, 334], "ζ = 1/2*": [42, 42, 74, 88, 88, 93, 97, 97, 113, 188, 188, 188, 270, 276, 276, 294, 294, 296, 300, 302, 314, 318, 318, 337], "ζ = 3/4*": [59, 59, 82, 82, 91, 91, 92, 104, 112, 168, 191, 191, 274, 278, 278, 289, 289, 294, 300, 305, 314, 318, 318, 339], "ζ = 1": [68, 68, 78, 78, 89, 89, 91, 104, 135, 148, 192, 192, 277, 280, 280, 286, 286, 289, 299, 309, 314, 317, 317, 340]}}, "density_of_states": {"bin_width_cm-1": 20, "percent_of_modes": [0, 1, 3, 10, 13, 8, 1, 2, 6, 6, 0, 0, 1, 9, 17, 13, 10]}, "mean_frequency_cm-1": 205, "mean_frequency_by_element_cm-1": {"Cu": 132, "Zn": 145, "Mn": 179, "S": 260}, "debye_temperature_of_the_mean_frequency_K": 394, "widest_gap_cm-1": 45, "branch_groups": [{"branches": 12, "range_cm-1": [0, 206], "kinetic_energy_percent": {"Zn": 41, "Cu": 22, "S": 19, "Mn": 18}}, {"branches": 12, "range_cm-1": [251, 340], "kinetic_energy_percent": {"S": 81}}], "zero_point_energy_meV_per_atom": 38.1, "vibrational_free_energy_meV_per_atom": {"50 K": 38, "100 K": 34, "200 K": 17, "298 K": -9, "600 K": -133, "1000 K": -356}, "vibrational_entropy_J_per_K_mol_atoms": {"50 K": 3.4, "100 K": 9.9, "200 K": 21.8, "298 K": 30.4, "600 K": 46.9, "1000 K": 59.5}, "isochoric_heat_capacity_J_per_K_mol_atoms": {"50 K": 6.3, "100 K": 13.2, "200 K": 20.3, "298 K": 22.6, "600 K": 24.3, "1000 K": 24.7}, "isochoric_specific_heat_at_298_K_J_per_g_K": 0.48, "mean_on_site_force_constant_N_per_m": {"Cu": 83, "Zn": 106, "Mn": 134, "S": 141}, "rms_displacement_along_one_axis_at_298_K_Å": {"Cu": 0.119, "Zn": 0.113, "Mn": 0.108, "S": 0.103}, "rms_displacement_along_one_axis_at_0_K_Å": {"Cu": 0.051, "Zn": 0.049, "Mn": 0.049, "S": 0.052}, "rms_displacement_by_axis_at_298_K_Å": {"Cu": {"c": 0.106, "perpendicular to c": 0.125}, "Zn": {"c": 0.111, "perpendicular to c": 0.114}, "Mn": {"c": 0.099, "perpendicular to c": 0.113}, "S": {"c": 0.1, "perpendicular to c": 0.104}}}, "structure": {"cell": {"a": 5.304, "c": 10.976}, "sites": [["Cu", "2a", 0, 0, 0], ["Zn", "4d", 0, 0.5, 0.25], ["Mn", "2b", 0, 0, 0.5], ["S", "8i", 0.2446, 0.2446, 0.1245]], "relaxed_in": "r²SCAN", "starting_structure": "a calculated one from the Alexandria database"}, "ground_state": {"method": "r²SCAN", "program": "dft", "energy_above_hull_meV_per_atom": 37, "magnetic_order": "ferromagnetic"}, "notes_on_the_results": {"notes": ["For the interpolation, each force constant is shared among its pair's periodic images, with weights that fall as the seventh power of their distance, and the shares are then adjusted to meet Born and Huang's conditions of rotational invariance and zero stress. That leaves the modes at the superlattice's own wavevectors as they were calculated.", "The zone's boundary is listed only where a wave doubles the cell. The softest mode there has 45% of its kinetic energy on Zn, 25% on S and 22% on Cu.", "The forces are those of its calculated ferromagnetic order at 0 K.", "The dispersion's lines are in the reciprocal axes of the conventional cell, and run from Γ up to the wave that doubles the primitive cell. A point with * is interpolated, which is least sure for the lowest branches, and can make a real mode imaginary, or an imaginary one real.", "The remaining notes are on the crystal's structure and ground state.", "The Mn ions lie on a symmetry axis and, by a rough count from the net moment, may have their d level partly filled. Uniform strains that split it led to no clearly lower state, but no run started from a Jahn–Teller distortion that alternates from ion to ion. So r²SCAN could have missed a gap that needs such a distortion, or an order of the orbitals or charges."]}, "run_times": {"this_property": ["r²SCAN single point (8 atoms, 600 k-points, spin-polarised): 50 s on 4 vCPUs (Intel Xeon).", "r²SCAN single point, 34 runs (spin-polarised): from 41 s to 2.2 min (both of those: 8 atoms, 600 k-points) on 16 vCPUs, summing to 45 min.", "phonopy, phonon spectrum and thermal properties from given force constants (8 atoms): 3 s on 4 vCPUs (Intel Xeon).", "phonopy, phonon spectrum and thermal properties from given force constants (8 atoms): 1 s on 1 vCPU (Intel Xeon).", "phonopy, phonon density of states from given force constants (8 atoms): 1 s on 1 vCPU (Intel Xeon).", "phonopy, phonon dispersion from given force constants (8 atoms): 1 s on 1 vCPU (Intel Xeon).", "Together these used 12 vCPU-hours."]}}